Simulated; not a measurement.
{"formula": "SnGeTe2", "space_group": "R3m", "property": "surface energy and band edges", "of": {"face": "(1 0 -1 4)", "terminations": ["Ge, with Te at 0.97 Å beneath it as cut", "Sn, with Te at 0.43 Å beneath it as cut"]}, "method": {"name": "r²SCAN+rVV10 on a slab, with HSE06 for the band edges that are marked so", "program": "dft", "known_error": "We haven't tested such a face's values against measurement."}, "notes": ["The surface stress is rough: in our test on one face of a metal, it went from 0.8 to 1.9 N/m with the mesh and the thickness.", "Layers, chains or molecules can stay where the learned potential left them, with forces under the limit, so the outer atoms' moves are unsure.", "The cut breaks 7.5 Ge–Te (2.81 to 3.26 Å) and 5.0 Sn–Te (2.96 Å) bonds per nm², for the two new faces together.", "The slab's two sides differ, so its energy and stress are their means, and any pair of numbers is in the order of the terminations.", "The slab is bare and stoichiometric. A learned potential (PET-OMat) chose its cut and starting positions, from which r²SCAN+rVV10 relaxed it, with its middle held. A reconstruction may have been missed.", "The remaining notes are on the crystal's structure and ground state.", "With spin–orbit coupling a gap in r²SCAN+rVV10 is usually too narrow, so it needn't be nearer the real one than the gap without."], "caution": "Some of these results are doubtful; see the notes after them.", "structure": {"cell": {"a": 4.184, "c": 24.708}, "sites": [["Sn", "3a", 0, 0, 0], ["Ge", "3a", 0, 0, 0.1752], ["Te", "3a", 0, 0, 0.5974], ["Te", "3a", 0, 0, 0.7841]], "relaxed_in": "r²SCAN+rVV10", "starting_structure": "a calculated one from the Alexandria database", "slab": {"atoms": 28, "thickness_A": 21.9, "surface_cell": {"a": 4.18, "b": 9.55, "gamma": 90.0}}}, "values": {"mean_surface_energy_J_per_m2": 0.47, "ionisation_energy_eV": null, "electron_affinity_eV": null, "mean_tensile_surface_stress_averaged_over_directions_N_per_m": 0.4, "outer_atoms_move_out_from_slab_middle_A": [{"Ge": -0.4}, {"Sn": -0.73}]}, "ground_state": {"method": "r²SCAN+rVV10", "program": "dft", "energy_above_hull_meV_per_atom": 63, "magnetic_order": "none"}, "notes_on_the_results": {"notes": ["Once relaxed, the slab seems to have an electric field inside, which tilts its levels from one face to the other. So its levels are unreliable, and aren't given as values.", "Relaxing moves Sn atoms by up to 1.5 Å, so the values are of a face that has rearranged, and may no longer end as it was cut.", "The slab has next to no gap, because its faces have states of their own or charge passes between them. Moments or a larger reconstruction could open a gap and lower the energy.", "The values leave out spin–orbit coupling, which takes the crystal's gap from 0.13 to 0.00 eV, and can move both band edges. If it inverts the bands, the real face may have states that cross the gap.", "Another cut of this face, which the learned potential puts about as low or lower, wasn't calculated to the end or failed a check.", "The remaining notes are on the crystal's structure and ground state.", "Another structure of this formula, one from Alexandria in space group R-3m, lies 27 meV per atom below the crystal.", "In r²SCAN+rVV10, a gap as narrow as this crystal's is often half the real one, or less."]}, "run_times": {"this_property": ["The learned potential PET-OMat, first guess at the structure, which DFT may not use (4 atoms): 12 s on 4 vCPUs (AMD EPYC).", "The learned potential PET-OMat, screening and relaxations of candidate slabs, 6 runs (at most 128 atoms): from 32 s (1 face) to 2.8 min (12 faces) on 16 vCPUs, summing to 7.1 min.", "r²SCAN+rVV10 single point, 16 runs: from 13 s (4 atoms, 245 k-points) to 2.0 min (4 atoms, 1,729 k-points) on 4 vCPUs (AMD EPYC), summing to 11 min.", "r²SCAN+rVV10 single point, 33 runs: from 14 s (12 atoms, 169 k-points, cell with vacuum) to 4.5 min (56 atoms, 42 k-points, cell with vacuum) on 16 vCPUs, summing to 50 min.", "r²SCAN+rVV10 relaxation in a fixed cell, 3 runs (cell with vacuum): from 51 s (28 atoms, 18 k-points, 6 steps) to 78 s (28 atoms, 36 k-points, 6 steps) on 16 vCPUs (AMD EPYC), summing to 3.1 min.", "r²SCAN+rVV10 single point with band energies (28 atoms, 78 k-points, bands at 21 k-points, cell with vacuum): 1.7 min on 16 vCPUs (AMD EPYC).", "r²SCAN+rVV10 single point with band energies (4 atoms, 196 k-points, bands at 1 k-point): 8 s on 4 vCPUs (AMD EPYC).", "HSE06 single point with band energies (4 atoms, 196 k-points, bands at 7 k-points): 33 s on 16 vCPUs (AMD EPYC).", "HSE06 single point (20 atoms, 15 k-points, cell with vacuum): 12 min on 16 vCPUs (AMD EPYC).", "Together these used 21 vCPU-hours.", "These runs were for 13 cuts of its faces together."]}}